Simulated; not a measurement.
{"step": "CHC(O)CHCO* → CC(O)CHCO* + H*", "face": "Ru(10-11)", "about": "Part of a network of reactions for the thermal atomic layer deposition of Ru on itself. The slab was cut from the crystal at rev-vdW-DF2's lattice (a = 2.711, c = 4.276 Å), and is 6.5 Å thick, with its lowest 50% of atoms held. In rev-vdW-DF2 its surface energy is 10% above that of the lowest face that was tried, (0001). In rev-vdW-DF2's tests of this slab with Cl, CO and an adatom, a finer k-mesh than the energies' moved an energy of adsorption by up to 0.02 eV (1.0%), a wider cell (where the site was the same) by 0.008 eV (0.4%), and more held layers by 0.09 eV (4.8%), where the percentages are of those energies' mean size.", "method": "Plane-wave PAW DFT in our DFT code. rev-vdW-DF2 made the structures and vibrations, from starts that learned potentials proposed, and r²SCAN+rVV10, optB88-vdW and RPBE are single points on those structures. optB88-vdW is close kin to rev-vdW-DF2, so their agreement shows little, and RPBE has no dispersion, so it binds large fragments too weakly. A star marks what is adsorbed. Each fragment is alone in its cell on a clean face, where a film that grows is crowded and rough. Energies are electronic, with no zero-point energy unless they say so. The slab is Ru56, with its lowest 28 atoms held, in a cell of 0.93 nm² by 22.5 Å, with a dipole correction. Its k-mesh is 2×2 shifted for structures and 3×3 for energies, which are extrapolated from a Gaussian smearing of 0.2 eV. Each energy had a search for lower electronic states. rev-vdW-DF2's also tested for a magnet, and the other methods have spin only where it found one. Wavenumbers are with the slab held still, so by the reduced mass the stretch of a bond to one of its atoms is too low, by up to about half where that atom is much the lighter. Reactants and products are each at their lowest found, and apart, from runs that aren't among those timed here. Atoms count as bonded within 1.22 times the sum of their covalent radii plus 0.1 Å, and hollows of different stacking aren't told apart.", "search": "The learned potential PET-MAD began 18 scans and 40 guesses with the bonds half made, and refined the lowest, which it also tried at 24 other places. Another learned potential climbed from 32 copies of the lowest tops. DFT tried 3 of the lowest paths, and a lower one may exist. Moves between sites and conformers are taken to be faster than the step. One calculator jumped between all these structures, which is the likely cause of any warning on its trajectory's energy.", "known_errors": ["Against 15 barriers of small molecules on Ru, Rh, Ir and NiAl, derived from measurements (three are those of functionals that match molecular beams, one of them RPBE), the mean absolute error was 0.41 eV (46% of the mean size) in rev-vdW-DF2, 0.50 (55%) in r²SCAN+rVV10, 0.35 (39%) in optB88-vdW and 0.16 (18%) in RPBE. On average rev-vdW-DF2 put the 7 from the gas 0.56 eV (77%) too low, the 5 splittings on the surface 0.29 eV (31%) too low and the 3 recombinations 0.28 eV (22%) too high. In rev-vdW-DF2, 29 differences between them of over 0.2 eV (0.87 on average) were 58% off, and 86% had the right sign. So rev-vdW-DF2 missed our pass mark (0.2 eV and 25%, with differences under 50% off and 85% right in sign). RPBE met it. Trends between faces are barely tested. No measured case had a halogen, a precursor or a large ligand, or was on Mo or a silicide.", "A random 162 steps were searched again on PET-MAD alone, about three times as hard and from another seed. In rev-vdW-DF2 its top was over 0.1 eV lower (about 14% of a typical barrier) in 24, and that much higher in 11. Only 10 of the lower ones were converged saddles that lead to the products, and those were at most 0.5 eV lower.", "As a test of the program alone, VASP made r²SCAN+rVV10 single points on the same structures for 1099 steps of smaller fragments without spin. Its barriers differed from our DFT code's by a mean 0.004 eV (0.6% of their mean size), and by at most 0.03."], "outcome": "The top is a saddle that was converged on DFT's forces, with a negative curvature along its mode. DFT relaxations from its two sides gave the structures before and after it. Those could stop at 0.05 eV/Å, so either may be a shelf and no true minimum.", "top_above_the_reactants_eV": {"rev-vdW-DF2": 0.5, "r²SCAN+rVV10": 0.47, "optB88-vdW": 0.59, "RPBE": 0.58, "range": "0.12 eV, 22% of their mean size (0.12 eV without RPBE)"}, "reaction_energy_eV": {"rev-vdW-DF2": -0.4, "r²SCAN+rVV10": -0.52, "optB88-vdW": -0.28, "RPBE": -0.3, "range": "0.24 eV, 64% of their mean size (0.24 eV without RPBE)", "signs": "agree"}, "rates": {"about": "By transition-state theory, at kT/h over the highest in free energy of the top and the two sides, with no tunnelling, diffusion or count of equivalent paths. Where two fragments meet, a constant is per site, and is to be multiplied by both coverages. The adsorbate's atoms vibrate harmonically on a rigid slab, with imaginary modes and those under 50 cm⁻¹ raised to that, which understates the entropy of what is loosely bound.", "°C": [200, 300, 400], "forward": {"rev-vdW-DF2_zero_point_change_to_the_top_eV": -0.14, "rev-vdW-DF2_prefactor_over_the_top_at_300_°C_per_s": "1.3e+13", "log10_rate_constant_per_s": {"rev-vdW-DF2": [9.1, 9.9, 10.4], "r²SCAN+rVV10": [9.4, 10.1, 10.7], "optB88-vdW": [8.2, 9.1, 9.8], "RPBE": [8.3, 9.2, 9.9], "range": [1.2, 1.0, 0.9], "range_without_RPBE": [1.2, 1.0, 0.9]}}, "backward": {"rev-vdW-DF2_zero_point_change_to_the_top_eV": -0.03, "rev-vdW-DF2_prefactor_over_the_top_at_300_°C_per_s": "1.5e+13", "log10_rate_constant_per_s": {"rev-vdW-DF2": [3.8, 5.5, 6.7], "r²SCAN+rVV10": [2.9, 4.7, 6.0], "optB88-vdW": [4.1, 5.7, 6.9], "RPBE": [4.0, 5.7, 6.8], "range": [1.2, 1.0, 0.9], "range_without_RPBE": [1.2, 1.0, 0.9]}}}, "in_rev-vdW-DF2": {"apart": {"CHC(O)CHCO*": "C to 2 Ru (×3); O to 1 Ru; C to 1 Ru; O to 2 Ru", "CC(O)CHCO*": "C to 4 Ru; C to 2 Ru (×2); O to 2 Ru (×2); C to 1 Ru", "H*": "H to 3 Ru"}, "along_the_path": {"before": {"eV_against_the_top_on_the_structures_mesh": -0.54, "parting_C1–H2_Å": 1.11, "bonded": "C to 2 Ru (×3); O to 1 Ru; C to 1 Ru; O to 2 Ru"}, "top": {"eV_against_the_top_on_the_structures_mesh": 0.0, "parting_C1–H2_Å": 1.55, "bonded": "C to 3 Ru; H to 1 Ru; C to 2 Ru (×2); O to 2 Ru (×2); C to 1 Ru"}, "after": {"eV_against_the_top_on_the_structures_mesh": -0.76, "parting_C1–H2_Å": 2.88, "bonded": "C to 4 Ru; H to 2 Ru; C to 1 Ru (×2); O to 2 Ru (×2); C to 2 Ru"}}, "at_the_top": {"bonds_to_the_slab_Å": {"C1–Ru(s)": [1.94, 2.06, 2.4], "H2–Ru(s)": [1.7], "C3–Ru(s)": [2.27, 2.52], "O4–Ru(s)": [2.2, 2.38], "C5–Ru(s)": [2.21], "C7–Ru(s)": [2.08, 2.22], "O8–Ru(s)": [2.12, 2.18]}, "own_bonds_Å": {"C1–C3": 1.45, "C3–O4": 1.35, "C3–C5": 1.44, "C5–H6": 1.09, "C5–C7": 1.44, "C7–O8": 1.34}, "bader_charge_e": -1.58, "bader_charges_e": {"C1": -0.42, "H2": -0.04, "C3": 0.55, "O4": -1.01, "C5": -0.09, "H6": 0.09, "C7": 0.37, "O8": -1.03}, "work_function_eV": {"clean": 5.2, "with_it": 4.99}, "d_band_centre_of_the_bonded_atoms_when_clean_eV": -1.38, "largest_move_of_a_slab_atom_Å": 0.19, "wavenumbers_cm-1": "834i 133 232 253 278 332 343 367 389 456 478 514 573 604 651 799 969 1055 1086 1233 1275 1330 1717 3083", "structure_Å": "C1 0.00 0.00 1.05; H2 -0.76 1.17 1.73; C3 1.26 -0.35 1.68; O4 2.26 0.56 1.73; C5 1.40 -1.75 1.99; H6 2.20 -2.16 2.61; C7 0.36 -2.52 1.37; O8 0.33 -3.86 1.50; Ru(s) 1.59 1.24 -0.25; Ru(s) -1.09 1.26 0.06; Ru(s) -1.04 -1.55 0.18; Ru(s) 1.59 -1.57 -0.21; Ru(s) 3.81 -0.13 0.06; Ru(s) 1.54 -4.26 -0.28; Ru(s) -1.19 -4.25 0.07"}}, "run_times": ["a search for a fragment's poses with the learned potential PET-MAD (64 atoms): 441 s on 16 vCPUs (Intel Xeon).", "a search for a step's saddles with the learned potential PET-MAD (64 atoms): 1,246 s on 16 vCPUs (Intel Xeon).", "rev-vdW-DF2 search for a saddle and its ends in our DFT code, with the learned potential PET-MAD choosing the steps, 2 runs (64 atoms): 481 to 1,370 s each on 16 vCPUs (Intel Xeon).", "rev-vdW-DF2 relaxation of a slab in our DFT code (56 atoms): 27 s on 16 vCPUs (AMD EPYC).", "rev-vdW-DF2 single point on a slab in our DFT code, with a search for lower electronic states, 3 runs (56 to 64 atoms): 19 to 218 s each on 16 vCPUs (AMD EPYC).", "r²SCAN+rVV10 single point on a slab in our DFT code, with a search for lower electronic states, 2 runs (56 to 64 atoms): 128 to 134 s each on 16 vCPUs (AMD EPYC).", "optB88-vdW single point on a slab in our DFT code, with a search for lower electronic states, 2 runs (56 to 64 atoms): 45 s each on 16 vCPUs (AMD EPYC).", "RPBE single point on a slab in our DFT code, with a search for lower electronic states, 2 runs (56 to 64 atoms): 65 to 80 s each on 16 vCPUs (Intel Xeon).", "searches for saddles and their ends with a learned potential, and not DFT (64 atoms): 21 s on one shared H100.", "rev-vdW-DF2 force constants of an adsorbate by finite differences in our DFT code, 2 runs (64 atoms): 278 to 399 s each on 16 vCPUs (AMD EPYC)."]}